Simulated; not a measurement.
{"formula": "Ga2SbS4", "space_group": "P4/nnc", "property": "refractive index and optical absorption", "method": {"name": "r²SCAN by independent particles, moved to HSE06's gap, without excitons, local fields, phonons or spin–orbit coupling", "program": "dft", "known_error": "In our tests on 54 crystals with direct gaps over 1.2 eV, it missed the refractive index measured below the gap by 3% on average, while Abbe numbers were about a quarter too high, and absorption near the edge was often only half the measured."}, "notes": ["If p, d or f levels of Sb form a band edge, spin–orbit coupling mixes them, which can brighten a weak or forbidden transition, though not one that parity forbids.", "The onsets share the error of HSE06's gap. In our tests on 150 semiconductors to which it gave 1 to 4 eV, HSE06 missed the measured gap by 0.3 eV on average, and was up to about 1 eV too narrow in ionic ones.", "The remaining notes are on the crystal's structure and ground state.", "The gap in r²SCAN is typically 20 to 30% too narrow, by our tests.", "With spin–orbit coupling a gap in r²SCAN is usually too narrow, so it needn't be nearer the real one than the gap without."], "caution": "Some of these results are doubtful; see the notes after them.", "structure": {"origin_choice": 2, "cell": {"a": 7.486, "c": 12.097}, "sites": [["Ga", "4c", 0.25, 0.75, 0.75], ["Ga", "4d", 0.25, 0.75, 0], ["Sb", "4e", 0.25, 0.25, 0.1241], ["S", "16k", 0.0847, 0.59, 0.6258]], "relaxed_in": "r²SCAN", "starting_structure": "a guess, made by putting other elements into another crystal's structure, and relaxing or resizing it with learned potentials"}, "values": {"refractive_index_at_long_wavelengths": 2.62, "electronic_permittivity": 6.87, "refractive_index_at_589_nm": 2.84, "refractive_index_at_589_nm_by_polarisation": {"across c": 2.89, "along c": 2.73}, "birefringence_at_long_wavelengths": 0.121, "birefringence_at_589_nm": 0.167, "abbe_number": 9.0, "onset_of_direct_absorption_at_1_per_μm_eV": 3.17, "onset_above_band_gap_eV": 0.18, "onset_of_direct_absorption_at_10_per_μm_eV": 3.22, "direct_absorption_at_589_nm_per_μm": 0, "efficiency_of_an_ideal_solar_cell_0.5_μm_thick_by_direct_absorption_percent": 2.8}, "ground_state": {"method": "r²SCAN", "program": "dft", "energy_above_hull_meV_per_atom": 0, "magnetic_order": "none"}, "notes_on_the_results": {"notes": ["Every transition is moved up by 0.49 eV, which makes the least direct gap 3.16 eV, as in HSE06. The band gap in HSE06 is 2.99 eV, and without phonons nothing is absorbed between the two.", "The transition across r²SCAN's least direct gap, at A, is weak: its Kane energy 2|p|²/m is 0.09 eV, as a mean over polarisations (0.13 across c and 0.00 along c). Several states lie at each end, and the Kane energy is summed over those at one end. The first transition at that point whose mean Kane energy is 1 eV or more lies 0.21 eV higher. But absorption is strong just above that gap, so the transition across the least direct gap doesn't describe the edge.", "The polarisations' onsets lie close together: their spread, from where one reaches 1 per μm to where all do, is 0.02 eV.", "Up to 10 eV, the mean ε₂, smoothed, has peaks of 14 at 4.5 eV and 7.3 at 8.1 eV.", "Sunlight (AM1.5G) offers 1.9 mA/cm² above the band gap of 2.99 eV, of which a film 500 nm thick on a mirror, with no reflection at its front, absorbs 1.1 by direct transitions. With only the radiative loss of a perfect absorber with that gap, a film's efficiency would be 2.8%.", "Spin–orbit coupling, which is left out, narrows the least direct gap by 0.11 eV, and may move the onsets by as much."]}, "run_times": {"this_property": ["HSE06 single point with band energies (28 atoms, 18 k-points, bands at 9 k-points): 69 s on 32 vCPUs (AMD EPYC).", "r²SCAN single point with independent-particle optics, 2 runs (28 atoms, 36 k-points): 43 s (1 k-point for the optics, 55 empty bands) and 14 min (124 empty bands) on 4 vCPUs (AMD EPYC).", "Together these used 96 vCPU-minutes."]}}